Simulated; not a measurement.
{"film": "hydrogenated amorphous silicon nitride (SiN:H) with 20% H", "guest": "W", "method": "Plane-wave PAW DFT in our DFT code, at Γ, in fixed periodic cells with one added atom of the guest. Many starts were proposed by a learned potential, and r²SCAN found every structure here, with a cutoff of 330 eV, coarse grids and a held total spin. Energies are single points at those structures, with a free spin and the program's search for lower electronic states, in r²SCAN, r²SCAN+rVV10 and PBEsol at 570 eV, and in HSE06 and DD-PBE0 at 510 eV. (The cutoffs are smooth, and the program's warnings quote their upper ends, 10% higher.) Another method may prefer another site, spin or path than r²SCAN's. DD-PBE0 is PBE0 with 1/ε∞ of exact exchange, here 0.28. A full shell with a wide gap was tested for a magnetic state only in r²SCAN. There is no spin–orbit coupling, and no thermal or zero-point term. A cell's highest filled and lowest empty Kohn–Sham levels are given where they lie at the guest, shifted for its images, which can put them outside the gap.", "cells": "The film is modelled by 5 periodic cells, with no surface, which were chosen from 12 for a low energy and a wide gap. Each was built from chosen groups, with no dangling bond, by Wooten, Winer and Weaire's bond switching on our own rough springs, at a chosen 2.5 g/cm³, so its chemistry is assumed, and a deposited film has more defects. The learned potential PET-MAD-S 1.6 then relaxed each, with or without a brief anneal, and kept whichever of 40 or more local disturbances lowered it, and r²SCAN+rVV10 relaxed it to zero stress. This record uses 4 of them. Once relaxed, the fourth has one twofold N.", "check_against_measurements": "We found no measured energy of solution or charge level to check these against. Ten ions' bonds in silica, two silicate glasses and As₂Se₃ were a mean of 3.7% from those in X-ray absorption, and mostly too long, which missed our mark of 3%. The measured ions have compensating charges nearby, which these lack, and six are in a glass of another composition.", "known_errors": "Cells scatter by a median 0.14 eV, and in 10 trials another seed's first search moved the stablest energy by a mean of 0.15 eV (each about 6% of a typical one), and at worst by 0.65 eV. In cells four times as large, 9 energies at charge +1 moved by a mean of 0.02 eV (about 1%), 16 at +2 by 0.10 eV (2%), and 10 at higher charges by 0.25 eV (5%), and at worst by 0.53 eV. About a tenth of charged sites have a potential that is centred away from the guest, and can be further off. VASP's r²SCAN, at the same structures, differed from 21 energies of solution by a mean of 0.04 eV (1.5%). A search twice as hard found a site over 0.1 eV lower for 16 of 81 charges, and ended that much higher for 3. Real films have rarer and deeper sites, and other defects, than a few small cells do, and their density may differ.", "film_alone": {"atoms_in_a_cell": {"Si": 44, "N": 62, "H": 26}, "density_g_per_cm3": 2.55, "r²SCAN_permittivity_at_Γ_as_a_median_of_three_cells": {"static": 6.71, "optical": 3.53}, "gap_at_Γ_eV": {"r²SCAN": 4.3, "r²SCAN+rVV10": 4.19, "PBEsol": 3.71, "HSE06": 5.17, "DD-PBE0": 6.19}, "flaws_summed_over_these_cells": {"N with 4 bonds": 1, "N with 2 bonds": 1}}, "definitions": "An energy of solution is that of moving one atom from its own crystal (bcc W, relaxed in each semilocal method on a dense mesh), or from the vacuum, to the lowest site found in a cell. Any electrons go to or from the middle of that method's gap. A real contact sets another Fermi level, and each eV higher adds the charge × 1 eV, so a negative energy needn't mean that the metal dissolves. A charge is the whole cell's, and needn't be the guest's oxidation state. Its images are corrected by Kumagai and Oba's scheme. Charges from 0 to +4 were tried. A learned potential relaxed over 100 starts in a cell, in its voids and its bonds, and at each charge r²SCAN relaxed the lowest few and some others. In cell 2 r²SCAN also started from low sites found there for Ga. In cell 1 r²SCAN also started from low sites found there for Ba. The guest replaces no atom, so a slow reaction with the film could end lower. A charge has values only if r²SCAN leaves no loose electron, hole or spin in the film in at least half of the cells, though the film's own bonds may take up or give a pair of electrons. A level under 0 or over the gap lies in a band. Two of the film's atoms count as bonded up to 0.33 Å over their covalent radii's sum, unless both are Si, Ge, B or P and they share two or more N, O or C neighbours. A bond is listed as broken or made only if their distance also changes by over 0.5 Å, and a metal's contacts with metals, Si or Ge aren't listed.", "stablest_charge_at_mid-gap": {"r²SCAN": "0", "r²SCAN+rVV10": "0", "PBEsol": "0", "HSE06": "0", "DD-PBE0": "0"}, "its_mean_energy_of_solution_eV": {"from_its_crystal": {"r²SCAN": 2.36, "r²SCAN+rVV10": 2.29, "PBEsol": 2.23}, "from_the_free_atom": {"r²SCAN": -5.57, "r²SCAN+rVV10": -6.06, "PBEsol": -6.91, "HSE06": -5.25, "DD-PBE0": -5.2}}, "references'_moments_μB": {"the_free_atom": 6.0}, "mean_charge_levels_over_the_valence_edge_eV": {"r²SCAN": {"+4/+3": -0.18, "+3/+2": 0.05, "+2/+1": 0.59, "+1/0": 1.61}, "r²SCAN+rVV10": {"+4/+3": -0.18, "+3/+2": 0.06, "+2/+1": 0.59, "+1/0": 1.6}, "PBEsol": {"+4/+3": -0.26, "+3/+2": -0.18, "+2/+1": 0.43, "+1/0": 1.38}, "HSE06": {"+4/+3": 0.52, "+3/+2": 0.73, "+2/+1": 1.24, "+1/0": 2.2}, "DD-PBE0": {"+4/+3": 1.07, "+3/+2": 1.27, "+2/+1": 1.78, "+1/0": 2.73}}, "methods_agree_on": {"the_stablest_charge": true, "the_sign_from_its_crystal": true, "the_sign_from_the_free_atom": true}, "by_charge": {"0": {"mean_from_its_crystal_eV": {"r²SCAN": 2.36, "r²SCAN+rVV10": 2.29, "PBEsol": 2.23}, "mean_from_the_free_atom_eV": {"r²SCAN": -5.57, "r²SCAN+rVV10": -6.06, "PBEsol": -6.91, "HSE06": -5.25, "DD-PBE0": -5.2}, "r²SCAN_lowest_sites": {"cell 1": {"from_its_crystal_eV": 3.49, "film's_bonds_changed": {"broken": {"Si–N": 3}, "made": {"Si–Si": 1, "Si–N": 1}}, "neighbours_Å": "H 1.83, N 1.96, N 2.06, N 2.07, Si 2.30", "guest's_Bader_charge_e": 1.44, "cell's_moment_μB": 0, "highest_filled_level": {"over_the_film's_valence_edge_eV": 1.04, "share_on_the_guest": 0.2}, "lowest_empty_level": {"over_the_film's_valence_edge_eV": 2.64, "share_on_the_guest": 0.45}, "atoms_within_3.6_Å_of_the_guest_xyz": "H 0.39 -1.64 0.71; N -0.85 0.28 1.75; N -0.55 -1.18 -1.59; N -0.94 1.76 -0.55; Si 2.05 1.00 -0.34; Si 1.99 -0.86 1.22; Si -2.36 1.15 -1.29; Si -0.47 -0.17 -2.96; N -2.92 -0.52 -0.74; H 0.78 0.61 -3.07; Si 0.04 0.39 3.20; N 1.43 -0.53 2.85; Si -2.15 -1.92 -1.52; Si -2.51 0.25 2.21; N 3.29 0.48 0.87; Si -0.59 3.43 -0.06; H 2.65 2.09 -1.16; N -1.88 0.86 -2.91"}, "cell 2": {"from_its_crystal_eV": 3.02, "film's_bonds_changed": {"broken": {"Si–H": 1, "Si–N": 1, "N–H": 1}, "made": {"Si–N": 1, "Si–H": 1}}, "neighbours_Å": "H 1.70, H 1.75, N 2.08, N 2.24, N 2.26, N 2.36, Si 2.42", "guest's_Bader_charge_e": 1.43, "cell's_moment_μB": 2.0, "guest's_Hirshfeld_moment_μB": 1.37, "highest_filled_level": {"over_the_film's_valence_edge_eV": 1.59, "share_on_the_guest": 0.47}, "lowest_empty_level": {"over_the_film's_valence_edge_eV": 3.04, "share_on_the_guest": 0.47}, "atoms_within_3.6_Å_of_the_guest_xyz": "H -0.58 -0.90 1.32; H 0.19 0.30 -1.71; N -0.34 1.47 1.44; N 1.80 1.31 -0.31; N -2.20 0.16 -0.49; N 0.13 -1.98 -1.28; Si 1.46 -0.94 1.69; Si 0.91 2.37 0.81; H -2.51 0.90 0.14; Si 1.77 -2.34 -0.70; Si 0.49 0.98 -2.99; Si 3.20 0.27 -0.15; N 1.65 -2.58 0.99; Si -2.93 -1.39 0.15; Si -2.30 0.65 -2.27; N -1.86 -2.78 0.41; Si -0.24 -1.59 -2.98; N 0.41 3.35 -0.53; N 3.01 0.07 1.64; N 3.08 -1.25 -1.00; N -1.82 -0.89 -2.86; Si -1.32 1.86 2.74"}, "cell 3": {"from_its_crystal_eV": 1.49, "film's_bonds_changed": {"broken": {"Si–N": 3, "Si–H": 2, "N–H": 3}, "made": {"Si–N": 3, "Si–H": 3, "N–H": 2}}, "neighbours_Å": "H 1.69, N 1.99, N 2.13, N 2.26, N 2.35, N 2.44", "guest's_Bader_charge_e": 1.37, "cell's_moment_μB": 0, "highest_filled_level": {"over_the_film's_valence_edge_eV": 1.68, "share_on_the_guest": 0.58}, "lowest_empty_level": {"over_the_film's_valence_edge_eV": 3.28, "share_on_the_guest": 0.55}, "atoms_within_3.6_Å_of_the_guest_xyz": "H 0.81 -1.48 0.11; N -0.61 1.23 1.44; N -1.60 -1.22 -0.68; N 2.17 0.62 -0.14; N -1.44 1.54 -1.03; Si 0.72 -1.18 1.92; N -0.02 -0.06 -2.44; H 2.11 1.16 0.73; H -2.14 -1.69 0.06; Si -1.02 2.54 0.43; Si -0.29 1.63 -2.37; Si -2.58 0.17 -1.30; H 0.69 -2.62 -1.40; H 0.81 -0.35 -2.96; Si -0.78 -2.63 -1.49; Si 0.30 1.35 2.89; Si 3.23 -0.76 0.34; N 2.48 -1.44 1.74; Si 2.50 1.91 -1.36; N 0.63 -0.23 3.39; N -0.35 -2.49 2.44; N 1.06 2.63 -2.07"}, "cell 4": {"from_its_crystal_eV": 1.43, "film's_bonds_changed": {"broken": {"Si–N": 3, "Si–H": 2, "N–H": 1}, "made": {"Si–N": 2, "Si–H": 1, "N–H": 1}}, "neighbours_Å": "H 1.73, N 1.99, N 2.29, N 2.36, Si 2.45, N 2.46, Si 2.61", "guest's_Bader_charge_e": 1.11, "cell's_moment_μB": 0, "highest_filled_level": {"over_the_film's_valence_edge_eV": 1.81, "share_on_the_guest": 0.56}, "lowest_empty_level": {"over_the_film's_valence_edge_eV": 3.27, "share_on_the_guest": 0.51}, "atoms_within_3.6_Å_of_the_guest_xyz": "H -0.69 -0.71 -1.41; N 1.16 1.59 0.32; N 0.21 0.40 2.24; N 0.42 -2.06 1.08; Si 1.61 -0.88 -1.62; N -1.90 -1.27 0.93; Si -0.51 1.63 -1.97; Si 1.67 1.35 1.91; H -2.64 -1.17 0.24; H 1.30 -2.47 0.82; Si 0.53 -1.24 2.61; Si -1.10 -2.81 0.72; Si 1.17 3.11 -0.29; N 3.10 -0.06 -1.22; N -0.26 3.25 -1.21; N 1.79 -2.72 -1.41"}}}, "+1": {"mean_from_its_crystal_eV": {"r²SCAN": 2.9, "r²SCAN+rVV10": 2.79, "PBEsol": 2.71}, "mean_from_the_free_atom_eV": {"r²SCAN": -5.03, "r²SCAN+rVV10": -5.57, "PBEsol": -6.44, "HSE06": -4.86, "DD-PBE0": -4.84}, "r²SCAN_lowest_sites": {"cell 1": {"from_its_crystal_eV": 4.28, "charge_correction_in_that_eV": 0.25, "film's_bonds_changed": {"broken": {"Si–N": 3}, "made": {"Si–Si": 1, "Si–N": 2}}, "neighbours_Å": "H 1.84, N 1.93, N 2.04, N 2.08, Si 2.40", "guest's_Bader_charge_e": 1.57, "cell's_moment_μB": 1.0, "guest's_Hirshfeld_moment_μB": 0.45, "highest_filled_level": {"over_the_film's_valence_edge_eV": 0.5, "share_on_the_guest": 0.31}, "lowest_empty_level": {"over_the_film's_valence_edge_eV": 1.54, "share_on_the_guest": 0.33}, "atoms_within_3.6_Å_of_the_guest_xyz": "H 0.41 -1.66 0.67; N -0.86 0.24 1.71; N -0.57 -1.17 -1.57; N -0.96 1.74 -0.60; Si 1.99 1.35 0.06; Si 2.01 -0.94 1.17; Si -2.39 1.13 -1.33; Si -0.49 -0.18 -2.98; N -2.94 -0.53 -0.77; H 0.78 0.60 -3.00; N 1.45 -0.55 2.79; Si 0.04 0.35 3.17; Si -2.18 -1.94 -1.53; Si -2.54 0.22 2.18; N 3.32 0.44 0.84; Si -0.63 3.42 -0.13; H 2.65 2.10 -1.05"}, "cell 2": {"from_its_crystal_eV": 3.69, "charge_correction_in_that_eV": 0.29, "film's_bonds_changed": {"broken": {"Si–H": 1, "Si–N": 1, "N–H": 1}, "made": {"Si–N": 1, "Si–H": 1}}, "neighbours_Å": "H 1.68, H 1.73, N 1.95, N 2.21, N 2.22, N 2.42", "guest's_Bader_charge_e": 1.63, "cell's_moment_μB": 1.0, "guest's_Hirshfeld_moment_μB": 0.74, "highest_filled_level": {"over_the_film's_valence_edge_eV": 0.36, "share_on_the_guest": 0.52}, "lowest_empty_level": {"over_the_film's_valence_edge_eV": 1.67, "share_on_the_guest": 0.47}, "atoms_within_3.6_Å_of_the_guest_xyz": "H -0.54 -1.11 1.14; H 0.34 0.09 -1.69; N -0.24 1.29 1.45; N -2.16 0.04 -0.46; N 1.84 1.21 -0.29; N 0.17 -2.06 -1.25; Si 1.52 -1.06 1.68; Si 1.00 2.29 0.84; H -2.53 0.77 0.15; Si 1.82 -2.46 -0.71; Si 0.55 0.86 -2.98; Si -2.27 0.53 -2.26; Si 3.26 0.16 -0.16; N 0.42 3.21 -0.49; Si -2.91 -1.53 0.16; N 1.69 -2.68 0.98; Si -0.20 -1.70 -2.97; N 3.02 -0.03 1.63; N -1.84 -2.90 0.42; N -0.99 1.54 -2.97; Si -1.29 1.75 2.73; N -1.78 -1.00 -2.84; N 3.11 -1.35 -1.01"}, "cell 3": {"from_its_crystal_eV": 1.88, "charge_correction_in_that_eV": 0.26, "film's_bonds_changed": {"broken": {"Si–N": 3, "Si–H": 2, "N–H": 3}, "made": {"Si–N": 3, "Si–H": 3, "N–H": 2}}, "neighbours_Å": "H 1.69, N 1.96, N 2.09, N 2.19, N 2.30, N 2.41", "guest's_Bader_charge_e": 1.72, "cell's_moment_μB": 1.0, "guest's_Hirshfeld_moment_μB": 0.76, "lowest_empty_level": {"over_the_film's_valence_edge_eV": 1.53, "share_on_the_guest": 0.58}, "atoms_within_3.6_Å_of_the_guest_xyz": "H 0.76 -1.50 0.11; N -0.55 1.22 1.44; N -1.58 -1.23 -0.62; N 2.10 0.60 -0.08; N -1.44 1.50 -0.97; N -0.03 -0.05 -2.41; Si 0.70 -1.19 2.01; H 2.09 1.17 0.78; H -2.12 -1.73 0.12; Si -1.07 2.55 0.49; Si -2.61 0.15 -1.25; Si -0.35 1.64 -2.38; H 0.67 -2.64 -1.37; H 0.79 -0.33 -2.95; Si -0.79 -2.66 -1.47; Si 0.28 1.37 2.95; Si 3.21 -0.78 0.38; N 2.44 -1.43 1.78; Si 2.46 1.91 -1.33; N 1.00 2.61 -2.02; N 0.63 -0.20 3.44; N -0.39 -2.46 2.49"}, "cell 4": {"from_its_crystal_eV": 1.74, "charge_correction_in_that_eV": 0.23, "film's_bonds_changed": {"broken": {"Si–N": 3, "Si–H": 2, "N–H": 1}, "made": {"Si–N": 2, "Si–H": 1, "N–H": 1}}, "neighbours_Å": "H 1.71, N 1.99, N 2.29, N 2.32, N 2.37, Si 2.56, Si 2.68", "guest's_Bader_charge_e": 1.37, "cell's_moment_μB": 1.0, "guest's_Hirshfeld_moment_μB": 0.79, "highest_filled_level": {"over_the_film's_valence_edge_eV": 0.02, "share_on_the_guest": 0.45}, "lowest_empty_level": {"over_the_film's_valence_edge_eV": 1.79, "share_on_the_guest": 0.55}, "atoms_within_3.6_Å_of_the_guest_xyz": "H -0.70 -0.70 -1.39; N 1.24 1.52 0.30; N 0.29 0.39 2.23; N 0.52 -2.01 1.05; N -1.79 -1.25 0.90; Si 1.72 -0.93 -1.65; Si -0.40 1.68 -2.05; H -2.57 -1.18 0.24; H 1.40 -2.42 0.80; Si 1.76 1.34 1.91; Si 0.62 -1.24 2.63; Si -1.00 -2.81 0.70; Si 1.27 3.07 -0.29; N 3.17 -0.09 -1.21; N -0.18 3.21 -1.17; H -1.81 1.71 -2.55; N 1.87 -2.73 -1.41"}}}, "+2": {"mean_from_its_crystal_eV": {"r²SCAN": 4.46, "r²SCAN+rVV10": 4.29, "PBEsol": 4.13}, "mean_from_the_free_atom_eV": {"r²SCAN": -3.47, "r²SCAN+rVV10": -4.06, "PBEsol": -5.02, "HSE06": -3.52, "DD-PBE0": -3.52}, "r²SCAN_lowest_sites": {"cell 1": {"from_its_crystal_eV": 5.17, "charge_correction_in_that_eV": 0.94, "film's_bonds_changed": {"broken": {"Si–N": 1, "N–H": 1}}, "neighbours_Å": "H 1.69, N 1.70, N 2.27, N 2.39, N 2.40, N 2.40, Si 2.42", "guest's_Bader_charge_e": 1.69, "cell's_moment_μB": 0, "highest_filled_level": {"over_the_film's_valence_edge_eV": -0.92, "share_on_the_guest": 0.28}, "lowest_empty_level": {"over_the_film's_valence_edge_eV": 1.78, "share_on_the_guest": 0.45}, "atoms_within_3.6_Å_of_the_guest_xyz": "H -1.57 -0.61 -0.06; N 0.06 -0.67 1.56; N 0.17 -2.08 -0.89; N -0.65 0.07 -2.29; N -0.28 2.18 0.95; N 2.25 0.47 -0.69; Si -1.84 1.51 0.48; H -0.74 -2.46 -0.64; H 2.66 0.37 0.25; Si 0.12 -1.49 -2.56; N -2.29 1.89 -1.14; Si -0.68 -0.74 3.12; Si 0.32 1.20 -3.24; Si -2.52 0.59 -2.35; Si 0.23 2.14 2.76; H 1.89 -1.31 2.67; Si 2.94 -0.98 -1.69; Si 1.43 -3.23 -0.41; H -3.53 -0.20 -0.48"}, "cell 2": {"from_its_crystal_eV": 5.5, "charge_correction_in_that_eV": 1.02, "film's_bonds_changed": {"broken": {"Si–H": 1}}, "neighbours_Å": "H 1.65, N 2.14, N 2.28, Si 2.35, N 2.35, N 2.36, N 2.38, N 2.54", "guest's_Bader_charge_e": 1.23, "cell's_moment_μB": 0, "highest_filled_level": {"over_the_film's_valence_edge_eV": 0.42, "share_on_the_guest": 0.55}, "lowest_empty_level": {"over_the_film's_valence_edge_eV": 2.53, "share_on_the_guest": 0.43}, "atoms_within_3.6_Å_of_the_guest_xyz": "H -0.92 0.01 1.37; N 0.42 -1.37 -1.59; N -1.98 0.85 -0.74; Si 1.75 -0.14 1.55; N -0.25 2.15 0.92; N -1.40 -1.89 0.13; N 1.66 1.45 -0.90; N 1.74 -1.72 0.65; H -0.95 2.51 0.26; Si -2.71 -0.67 -0.11; Si 2.10 -1.65 -1.05; H -2.40 1.56 -0.15; Si 1.19 2.82 0.21; Si -0.71 -2.75 -1.27; Si 1.12 1.64 -2.64; Si 0.08 -0.85 -3.25; Si -1.93 1.31 -2.46; Si -1.24 -2.66 1.74; N 1.29 -0.55 3.16; N -1.51 -0.21 -3.12; N -1.48 -1.39 2.82; N 3.21 0.82 1.20"}, "cell 3": {"charge_correction_in_that_eV": 0.97, "film's_bonds_changed": {"broken": {"Si–N": 2, "Si–H": 1, "N–H": 3}, "made": {"Si–N": 2, "N–H": 2}}, "neighbours_Å": "H 1.67, H 1.68, N 2.04, N 2.25, N 2.34, N 2.34, N 2.44", "guest's_Bader_charge_e": 1.79, "cell's_moment_μB": 0, "lowest_empty_level": {"over_the_film's_valence_edge_eV": 0.72, "share_on_the_guest": 0.52}, "atoms_within_3.6_Å_of_the_guest_xyz": "H 0.72 -1.01 1.11; H -0.74 -0.47 1.44; N -1.98 0.44 -0.21; N 2.13 -0.29 -0.67; N 0.65 1.73 -1.43; N 0.04 -0.80 -2.20; N 1.16 1.44 1.59; Si -0.13 -2.60 -0.36; H 0.92 0.90 2.43; Si 1.67 -1.44 -1.95; Si -0.03 0.86 -2.84; Si 2.38 1.36 -1.28; Si -3.07 -0.05 1.13; Si -2.72 1.17 -1.70; H -2.05 -2.14 1.75; N 1.50 -2.90 -1.10; Si 0.11 2.97 1.78; H -0.45 -3.45 0.80"}, "cell 4": {"from_its_crystal_eV": 3.35, "charge_correction_in_that_eV": 1.0, "film's_bonds_changed": {"broken": {"Si–N": 3, "Si–H": 2, "N–H": 1}, "made": {"Si–N": 2, "Si–H": 2, "N–H": 1}}, "neighbours_Å": "H 1.94, N 1.96, N 2.19, N 2.23, N 2.32, Si 2.62", "guest's_Bader_charge_e": 1.51, "cell's_moment_μB": 2.0, "guest's_Hirshfeld_moment_μB": 1.57, "highest_filled_level": {"over_the_film's_valence_edge_eV": -0.22, "share_on_the_guest": 0.54}, "lowest_empty_level": {"over_the_film's_valence_edge_eV": 1.03, "share_on_the_guest": 0.57}, "atoms_within_3.6_Å_of_the_guest_xyz": "H -0.50 0.67 -1.75; N 1.19 1.55 0.17; N 0.32 0.39 2.13; N 0.51 -1.95 0.95; N -1.80 -1.23 0.78; Si 1.72 -0.93 -1.75; H 1.42 -2.33 0.67; H -2.58 -1.16 0.12; Si 1.77 1.38 1.78; Si 0.64 -1.24 2.55; Si -1.00 -2.78 0.59; Si -0.50 2.10 -2.50; Si 1.26 3.09 -0.41; N 3.14 -0.06 -1.32; Si -0.98 1.16 3.15; N -0.20 3.27 -1.31; N -1.16 -3.18 -1.10"}}}, "+3": {"mean_from_its_crystal_eV": {"r²SCAN": 6.55, "r²SCAN+rVV10": 6.33, "PBEsol": 6.17}, "mean_from_the_free_atom_eV": {"r²SCAN": -1.37, "r²SCAN+rVV10": -2.03, "PBEsol": -2.98, "HSE06": -1.66, "DD-PBE0": -1.7}, "r²SCAN_lowest_sites": {"cell 1": {"from_its_crystal_eV": 7.28, "charge_correction_in_that_eV": 2.17, "film's_bonds_changed": {"broken": {"N–H": 1}}, "neighbours_Å": "H 1.71, N 1.90, N 2.16, N 2.16, N 2.20, N 2.33, N 2.50", "guest's_Bader_charge_e": 2.22, "cell's_moment_μB": 1.0, "guest's_Hirshfeld_moment_μB": 0.8, "highest_filled_level": {"over_the_film's_valence_edge_eV": -1.31, "share_on_the_guest": 0.54}, "lowest_empty_level": {"over_the_film's_valence_edge_eV": 0.51, "share_on_the_guest": 0.48}, "atoms_within_3.6_Å_of_the_guest_xyz": "H -0.55 -1.61 0.14; N 1.41 -0.66 1.09; N -0.25 1.98 0.81; N -1.99 0.01 -0.84; N 0.93 1.51 -1.30; N 1.35 -1.04 -1.59; H 1.79 1.58 -0.69; N -1.65 -0.27 1.85; Si 2.46 -1.34 -0.09; Si -1.78 1.55 1.71; Si -2.77 -0.96 0.53; Si 0.06 2.98 -0.68; Si 1.61 0.45 -2.58; H -1.29 -2.62 -1.15; Si -2.53 1.72 -0.98; Si 1.54 -0.33 2.82; Si 1.26 2.35 1.85; Si -2.12 -0.95 -2.38; N -1.17 -2.32 -2.11; N 0.77 1.19 3.03; Si 0.46 -2.37 -2.52; N 2.76 2.04 0.82; N -1.48 2.98 -1.37"}, "cell 2": {"from_its_crystal_eV": 6.43, "charge_correction_in_that_eV": 1.79, "film's_bonds_changed": {"broken": {"Si–N": 1}, "made": {"Si–N": 2}}, "neighbours_Å": "N 2.07, N 2.18, N 2.24, N 2.37, N 2.65, N 2.91", "guest's_Bader_charge_e": 1.68, "cell's_moment_μB": 3.0, "guest's_Hirshfeld_moment_μB": 2.42, "highest_filled_level": {"over_the_film's_valence_edge_eV": -0.11, "share_on_the_guest": 0.57}, "lowest_empty_level": {"over_the_film's_valence_edge_eV": 1.66, "share_on_the_guest": 0.63}, "atoms_within_3.6_Å_of_the_guest_xyz": "N 0.84 1.85 -0.37; N -1.73 -1.13 -0.68; N -1.84 1.27 -0.20; N -0.33 -2.02 1.19; N 2.45 0.28 0.98; Si -2.69 -0.16 0.54; H 1.18 0.65 -2.39; H 2.90 0.13 0.08; N -1.97 -0.06 2.14; Si 1.99 2.00 0.89; Si -1.04 -1.38 2.70; Si -1.78 -2.67 0.19; N 2.37 -1.66 -1.59; Si -2.14 1.61 -1.97; H 0.64 0.02 3.33; Si 0.02 3.28 -0.88; N -1.90 0.21 -2.91; H 2.88 -0.82 -1.87; H 1.45 2.32 2.23; Si -2.27 -1.37 -2.38"}, "cell 3": {"from_its_crystal_eV": 6.78, "charge_correction_in_that_eV": 2.28, "film's_bonds_changed": "none", "neighbours_Å": "H 1.67, H 1.90, N 2.15, N 2.22, N 2.23, N 2.29, N 2.30", "guest's_Bader_charge_e": 1.65, "cell's_moment_μB": 1.0, "guest's_Hirshfeld_moment_μB": 0.81, "highest_filled_level": {"over_the_film's_valence_edge_eV": -1.41, "share_on_the_guest": 0.51}, "lowest_empty_level": {"over_the_film's_valence_edge_eV": 0.49, "share_on_the_guest": 0.57}, "atoms_within_3.6_Å_of_the_guest_xyz": "H -0.75 -0.89 1.19; H 0.57 -1.75 -0.48; N -1.78 -1.00 -0.65; N 0.16 0.15 -2.21; N -0.60 1.43 1.60; N -1.25 1.69 -0.91; N 2.18 0.73 -0.02; Si 0.81 -1.14 2.08; H 2.15 1.28 0.85; H -1.51 1.07 1.92; Si -0.78 -2.30 -1.26; H -2.34 -1.44 0.09; H 1.03 -0.24 -2.59; Si -2.56 0.44 -1.32; Si -0.11 1.84 -2.28; Si -0.93 2.77 0.52; N 2.53 -1.30 1.83; Si 3.32 -0.60 0.44; N 0.56 -0.06 3.43; Si 0.40 1.63 3.05; Si 2.65 2.04 -1.23"}, "cell 4": {"from_its_crystal_eV": 5.73, "charge_correction_in_that_eV": 2.21, "film's_bonds_changed": {"broken": {"Si–N": 3, "Si–H": 2, "N–H": 1}, "made": {"Si–N": 2, "Si–H": 2, "N–H": 1}}, "neighbours_Å": "H 1.92, N 1.94, N 2.17, N 2.17, N 2.23, Si 2.71", "guest's_Bader_charge_e": 1.72, "cell's_moment_μB": 1.0, "guest's_Hirshfeld_moment_μB": 0.89, "lowest_empty_level": {"over_the_film's_valence_edge_eV": -0.39, "share_on_the_guest": 0.54}, "atoms_within_3.6_Å_of_the_guest_xyz": "H -0.46 0.73 -1.72; N 1.19 1.52 0.18; N 0.56 -1.87 0.95; N 0.33 0.43 2.10; N -1.74 -1.15 0.79; Si 1.82 -0.93 -1.78; H 1.48 -2.22 0.68; H -2.54 -1.06 0.15; Si 1.81 1.39 1.80; Si 0.67 -1.19 2.58; Si -0.96 -2.74 0.61; Si -0.49 2.16 -2.52; Si 1.27 3.10 -0.40; N 3.19 -0.03 -1.31; N -1.10 -3.07 -1.09; Si -0.95 1.22 3.16; N -0.20 3.28 -1.28"}}}, "+4": {"mean_from_its_crystal_eV": {"r²SCAN": 8.88, "r²SCAN+rVV10": 8.6, "PBEsol": 8.29}, "mean_from_the_free_atom_eV": {"r²SCAN": 0.95, "r²SCAN+rVV10": 0.25, "PBEsol": -0.86, "HSE06": 0.4, "DD-PBE0": 0.33}, "r²SCAN_lowest_sites": {"cell 1": {"from_its_crystal_eV": 9.52, "charge_correction_in_that_eV": 3.62, "film's_bonds_changed": {"broken": {"Si–N": 1}, "made": {"Si–N": 1}}, "neighbours_Å": "N 1.90, N 2.12, N 2.19, N 2.21, N 2.24, N 2.26", "guest's_Bader_charge_e": 2.04, "cell's_moment_μB": 2.0, "guest's_Hirshfeld_moment_μB": 1.45, "highest_filled_level": {"over_the_film's_valence_edge_eV": -1.01, "share_on_the_guest": 0.54}, "lowest_empty_level": {"over_the_film's_valence_edge_eV": 0.24, "share_on_the_guest": 0.58}, "atoms_within_3.6_Å_of_the_guest_xyz": "N -1.81 0.37 -0.46; N 1.03 1.58 -0.95; N 1.23 -0.95 1.54; N -0.21 1.84 1.22; N -0.82 -1.81 -1.04; N 1.61 -1.02 -1.22; H 1.86 1.66 -0.31; H 0.68 -1.80 1.72; H -1.25 -2.41 -0.35; Si -2.05 -0.76 -1.75; Si 2.47 -1.36 0.34; Si 1.74 0.48 -2.20; Si 0.08 2.96 -0.18; Si 0.56 -2.32 -1.95; Si -1.77 1.31 2.18; Si -2.53 1.91 -0.45; N -1.92 -0.51 2.66; Si 1.22 2.27 2.29; N -1.59 -0.01 -3.17; N -1.47 3.17 -0.82"}, "cell 2": {"from_its_crystal_eV": 8.56, "charge_correction_in_that_eV": 3.34, "film's_bonds_changed": {"broken": {"Si–N": 1}, "made": {"Si–N": 3}}, "neighbours_Å": "N 1.97, N 2.14, N 2.20, N 2.33, N 2.35, N 2.60", "guest's_Bader_charge_e": 2.02, "cell's_moment_μB": 2.0, "guest's_Hirshfeld_moment_μB": 1.67, "highest_filled_level": {"over_the_film's_valence_edge_eV": -1.64, "share_on_the_guest": 0.54}, "lowest_empty_level": {"over_the_film's_valence_edge_eV": 0.21, "share_on_the_guest": 0.64}, "atoms_within_3.6_Å_of_the_guest_xyz": "N 0.89 1.68 -0.54; N -1.75 1.12 -0.52; N -1.52 -1.27 -0.96; N -1.62 -0.18 1.67; N -0.11 -2.18 0.88; N 2.49 0.10 0.74; Si -2.61 -0.40 0.19; H 2.76 -0.15 -0.21; Si 2.18 1.86 0.64; Si -0.80 -1.57 2.39; H 1.31 0.52 -2.76; H 0.90 -0.18 3.05; Si -1.52 -2.84 -0.15; Si -1.98 1.45 -2.30; Si 0.15 3.15 -1.20; Si -2.11 2.64 0.37; H 1.67 2.22 1.98; N 0.22 -0.79 3.50"}, "cell 3": {"from_its_crystal_eV": 9.01, "charge_correction_in_that_eV": 3.7, "film's_bonds_changed": {"broken": {"Si–N": 1}, "made": {"Si–N": 1}}, "neighbours_Å": "N 2.08, N 2.16, N 2.16, N 2.17, N 2.34, N 2.39, N 2.75", "guest's_Bader_charge_e": 2.1, "cell's_moment_μB": 2.0, "guest's_Hirshfeld_moment_μB": 1.55, "highest_filled_level": {"over_the_film's_valence_edge_eV": -1.57, "share_on_the_guest": 0.5}, "lowest_empty_level": {"over_the_film's_valence_edge_eV": -0.03, "share_on_the_guest": 0.62}, "atoms_within_3.6_Å_of_the_guest_xyz": "N 1.70 -0.96 0.69; N -0.49 -1.97 -0.74; N 0.98 -0.06 -1.92; N -2.03 -0.53 0.58; N -0.32 -0.02 2.32; N -1.36 1.17 -1.58; H -0.43 -1.69 -1.72; H 1.82 0.47 -1.65; N 1.14 2.47 0.40; Si 1.00 -1.34 2.23; H -1.61 2.09 -1.20; Si -1.50 -1.36 2.09; Si -2.22 -1.78 -0.61; Si -0.01 1.23 -2.70; H 0.37 2.82 0.98; H 2.83 0.93 -0.61; Si 3.11 0.05 0.52; N -0.24 -2.51 2.07; Si -3.32 0.69 0.88; Si -1.32 1.27 3.07; N -2.44 1.90 1.82"}, "cell 4": {"from_its_crystal_eV": 8.43, "charge_correction_in_that_eV": 3.54, "film's_bonds_changed": {"broken": {"Si–H": 1, "Si–N": 1}, "made": {"Si–N": 1}}, "neighbours_Å": "H 1.67, N 2.01, N 2.04, N 2.17, N 2.24, N 2.25", "guest's_Bader_charge_e": 1.81, "cell's_moment_μB": 0, "highest_filled_level": {"over_the_film's_valence_edge_eV": -1.92, "share_on_the_guest": 0.35}, "lowest_empty_level": {"over_the_film's_valence_edge_eV": -0.05, "share_on_the_guest": 0.45}, "atoms_within_3.6_Å_of_the_guest_xyz": "H -1.39 0.43 -0.82; N 0.21 -0.40 -1.95; N 1.08 1.74 0.05; N 0.57 -1.83 1.03; N 0.38 0.59 2.13; N -1.72 -1.18 0.85; Si 1.74 -0.94 -1.54; H -2.49 -1.08 0.18; H 1.51 -2.16 0.77; H -0.37 -0.22 -2.76; Si 0.72 -1.05 2.62; Si 1.83 1.54 1.70; Si -0.91 -2.74 0.67; Si -0.04 3.11 0.47; H -1.15 2.67 1.29; N 3.15 0.02 -1.43; N -1.08 -3.15 -1.02; Si 1.35 2.80 -1.57"}}}}, "doubts": ["Some of these results are doubtful; see the notes after them."], "notes_on_the_results": {"doubts": ["No lower charge than the stablest was tried.", "At charge +2 in cell 2, the film ends 0.31 eV lower in r²SCAN once the guest is taken out again, and that gain isn't counted.", "At charge +2, the cells' sites rank quite differently in PBEsol than in r²SCAN, so the mean there is probably too high, and its levels unsure.", "At charge +3 in cell 3, a site that was lower only by the film's own settling was passed over.", "At charge +3, the cells' sites rank quite differently in PBEsol than in r²SCAN, so the mean there is probably too high, and its levels unsure.", "At charge +4 in cell 4, the guest binds to or undoes a flaw of the cell's own (N with 2 bonds), which may hold some of the charge, and may be rarer in a real film."]}, "run_times": ["the guest's starting places, by geometry alone, 4 runs: 25 to 45 s each on 4 vCPUs (Intel Xeon).", "relaxations with a learned potential, and not DFT, 40 runs (133 atoms): 6 to 33 s each on one shared H100.", "relaxations at each charge, in r²SCAN at the searches' cutoff, in our DFT code, 4 runs (133 atoms): 224 to 310 s each on one H100.", "relaxations at each charge, in r²SCAN at the searches' cutoff, in our DFT code, 16 runs (133 atoms): 93 to 3,537 s each on 4 vCPUs (AMD EPYC, AMD EPYC 9755, Intel Xeon).", "single points in r²SCAN, then r²SCAN+rVV10, then PBEsol, with the search for lower states, in our DFT code, 24 runs (132 to 133 atoms): 40 to 408 s each on 8 vCPUs (AMD EPYC, AMD EPYC 9755).", "single points in HSE06, then DD-PBE0, with the search for lower states, in our DFT code, 4 runs (132 atoms): 13 to 18 s each on one H200.", "relaxations of the film with the guest taken out, in r²SCAN at the searches' cutoff, in our DFT code, 6 runs (132 atoms): 141 to 751 s each on 4 vCPUs (AMD EPYC, AMD EPYC 9755).", "single points in r²SCAN, with the search for lower states, in our DFT code, 5 runs (132 atoms): 146 to 616 s each on 8 vCPUs (AMD EPYC 9755).", "single points in HSE06, then DD-PBE0, with the search for lower states, in our DFT code, 20 runs (133 atoms): 22 to 60 s each on one H100.", "the free atom in r²SCAN, in our DFT code (1 atoms): 44 s on 8 vCPUs (AMD EPYC).", "the free atom in r²SCAN+rVV10, in our DFT code (1 atoms): 45 s on 8 vCPUs (AMD EPYC).", "the free atom in PBEsol, in our DFT code (1 atoms): 18 s on 8 vCPUs (AMD EPYC).", "the free atom in HSE06, in our DFT code (1 atoms): 46 s on 8 vCPUs (AMD EPYC).", "the free atom in DD-PBE0, in our DFT code (1 atoms): 131 s on 8 vCPUs (Intel Xeon).", "the guest's own crystal, relaxed in r²SCAN, in our DFT code (1 atoms): 10 s on 8 vCPUs (AMD EPYC).", "the guest's own crystal, relaxed in r²SCAN+rVV10, in our DFT code (1 atoms): 9 s on 8 vCPUs (AMD EPYC).", "the guest's own crystal, relaxed in PBEsol, in our DFT code (1 atoms): 8 s on 8 vCPUs (AMD EPYC)."]}